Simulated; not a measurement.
{"formula": "Hf3Cu2Al4", "space_group": "C2/m", "property": "Bader charges", "method": {"name": "r²SCAN, with Bader's analysis of the density", "program": "our DFT code", "known_error": "In our tests on over 100 crystals, our DFT code's and VASP's mean charges of an element differed by 0.01 e in the median, and by about 0.3 e at most, in perchlorates, where our DFT code's match a calculation with all the electrons."}, "notes": ["Sites are numbered by element in the order of the structure's list, and are given only where an element's atoms differ by 0.05 e or more.", "A Bader charge is not an oxidation state: in a salt it's usually smaller, and in an alloy it also counts how the atoms share the space.", "Our own script averages the atoms' charges, and gives any maximum of the density on a bond between two like atoms of a non-metal or metalloid to those atoms.", "Electrons between the atoms, as in an electride, count as an atom's unless the density has a maximum there.", "The values leave out spin–orbit coupling."], "structure": {"cell": {"a": 9.688, "b": 4.307, "c": 8.064, "beta": 117.06}, "sites": [["Hf", "2a", 0, 0, 0], ["Hf", "4i", 0.3405, 0, 0.328], ["Cu", "4i", 0.3796, 0, 0.7113], ["Al", "4i", 0.069, 0, 0.394], ["Al", "4i", 0.282, 0, 0.9387]], "relaxed_in": "r²SCAN", "starting_structure": "a calculated one from the Alexandria database"}, "values": {"mean_charges_e": {"Hf": 1.18, "Cu": -1.76, "Al": -0.01}, "charges_of_unlike_sites_e": {"Al1": 0.22, "Al2": -0.23}, "mean_basin_volumes_Å3": {"Hf": 15.8, "Cu": 20.3, "Al": 15.4}}, "ground_state": {"method": "r²SCAN", "program": "our DFT code", "energy_above_hull_meV_per_atom": 57, "magnetic_order": "none"}, "run_times": {"this_property": ["Our DFT code, r²SCAN single point with Bader charges (9 atoms, 576 k-points): 16 s on 16 vCPUs (AMD EPYC)."]}}